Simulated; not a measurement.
{"formula": "Sc3Mg3Pd2Au", "space_group": "P-62m", "property": "orbital make-up of the electronic states", "method": {"name": "r²SCAN, with Löwdin's projections of the states", "program": "our DFT code", "known_error": "In our tests on 61 crystals, our DFT code and VASP agreed within 0.05 eV on a centre and 1 point on a share nine times in ten, but another choice of orbitals often changes a share by 10 to 60% of itself, and typically moves a centre by 0.1 eV, or by 0.3 for an early metal's d and 0.7 for a metal's p."}, "notes": ["Our DFT code projects the states on free atoms' orbitals, made orthogonal by Löwdin's method, and our own script averages over energy, so counts and shares are approximate.", "A shell's centre is the mean energy of the middle 80% of its filled states, over all its element's atoms, and its marks are the means around their 10% and 90% points. Its count includes its share of the bonds, so a formally empty shell has one too.", "Energies are from the Fermi level, and states are counted down to −12 eV, or −17 for Sc 3d. A shell may have gaps between its marks, so its centre is a mean and needn't be a level. Weight in a distant band can pull a mark far out, and the centre too.", "Densities of states are of both spins, and are converged to about 5%, except beside narrow peaks and in dips. Those at the Fermi level are averaged over about 0.1 eV, so beside a steep edge they take in its tail.", "The rest of the states lies in shells that aren't named, such as most elements' outer s, or in no orbital, as between the atoms. Most metals' empty p shells aren't projected on, so their neighbours' counts and shares take in part of that weight.", "The d shell of Sc is wide enough to take in part of the neighbours' states, so its weight in the filled states and at the Fermi level can be too high.", "These states are calculated without spin–orbit coupling, which would split Au 5d."], "values": {"filled_shells": {"Sc 3d": {"electrons_per_atom": 1.8, "centre_eV": -1.77, "lower_mark_eV": -4.3, "upper_mark_eV": -0.1}, "Pd 4d": {"electrons_per_atom": 9.4, "centre_eV": -3.53, "lower_mark_eV": -4.0, "upper_mark_eV": -2.8}, "Au 5d": {"electrons_per_atom": 9.7, "centre_eV": -5.59, "lower_mark_eV": -5.9, "upper_mark_eV": -5.0}}, "states_at_the_fermi_level_per_eV_per_atom": 0.83, "mean_states_per_eV_per_atom_in_ranges_from_the_fermi_level": {"−1.5 to 0 eV": 0.48, "−0.3 to 0 eV": 0.7, "0 to 0.3 eV": 0.89, "0 to 1.5 eV": 0.94}, "shares_at_the_fermi_level_percent": {"Sc 3d": 59, "Pd 4d": 4, "Au 5d": 1, "the rest": 37}, "states_at_the_fermi_level_per_eV_per_atom_of_its_element": {"Sc 3d": 1.46, "Pd 4d": 0.13, "Au 5d": 0.068}}, "structure": {"cell": {"a": 7.161, "c": 3.956}, "sites": [["Sc", "3f", 0.4116, 0, 0], ["Mg", "3g", 0.7436, 0, 0.5], ["Pd", "2d", "1/3", "2/3", 0.5], ["Au", "1a", 0, 0, 0]], "relaxed_in": "r²SCAN", "starting_structure": "a calculated one from the Open Quantum Materials Database"}, "ground_state": {"method": "r²SCAN", "program": "our DFT code", "energy_above_hull_meV_per_atom": 29, "magnetic_order": "none"}, "notes_on_the_results": {"notes": ["Within 1.5 eV of the Fermi level the density of states, per eV and atom and averaged over about 0.1 eV, is highest (1.61) at +1.35 eV. Within 1.5 eV of the Fermi level it is lowest (0.27) at −1.00 eV."]}, "run_times": {"this_property": ["Our DFT code, r²SCAN single point with density of states (9 atoms, 324 k-points, 2,057-point k-mesh for the density of states): 24 s on 16 vCPUs (AMD EPYC)."]}}